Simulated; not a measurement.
{"formula": "Mg2FeAsO6", "space_group": "R3", "property": "lattice thermal conductivity", "of": {"temperature_K": 600}, "method": {"name": "the phonons' Boltzmann equation with three-phonon, four-phonon and isotope scattering but none by spins, and wave-like tunnelling between branches, on forces from r²SCAN+U", "program": "The DFT code, phono3py 4.13 and FourPhonon 1.3, with our own scripts for the force constants", "known_error": "In our test of r²SCAN near 300 K on 44 crystals that are bonded in three dimensions, it lay typically 13% above single crystals' measured values and 50% above polycrystals', and one in ten was off by a factor of 2. None of those was a metal or a magnet, or held hydrogen."}, "notes": ["The crystal is taken as perfectly ordered, and any mixing of its elements on one kind of site, as in a solid solution, would usually lower the conductivity, and greatly if their masses differ widely.", "The conductivity is a mean over directions, for the perfect lattice as it is at 0 K, whether or not that survives to this temperature.", "The force constants were fitted to the forces in 70 randomly displaced supercells, with Born charges found by perturbation theory with PBEsol+U, on the crystal as relaxed in that, with a U of 3.5 eV on Fe.", "The strongest bonds set the cubic forces' share, which says little of a loosely held atom.", "The carriers' medians are weighted by the heat that each mode carries, and that of the free path needn't be the product of the other two. These medians follow whichever modes still carry the heat, so more scattering can raise them.", "Branches are counted from the lowest at each wavevector.", "The phonons' mesh has 1,089 wavevectors, and a listed mode's share of the heat is that of all its equivalent wavevectors together. The modes nearest Γ also stand for the longer waves that the mesh misses, so their shares, and those of the lowest frequencies, depend on the mesh.", "Tunnelling between branches is in the conductivity, and is left out of the shares of the heat and of the medians.", "An element's sites are numbered in the order in which the structure lists them.", "The heat capacity and the diffusivity too are the vibrations' alone.", "Wavevectors q are in the reciprocal axes of the conventional cell.", "The remaining notes are on the crystal's structure and ground state.", "In our tests on oxides, the gap in r²SCAN with a U missed measured ones by 0.5 eV on average, and was about as often too wide as too narrow.", "r²SCAN+U can choose the wrong magnetic order, or give one to a crystal that really has none."], "values": {"conductivity_W_per_m_K": 5.7, "conductivity_by_axis_W_per_m_K": {"a": 5.8, "b": 5.8, "c": 5.4}, "isotopically_pure_conductivity_W_per_m_K": 5.7, "conductivity_in_100_nm_grains_W_per_m_K": 4.4, "conductivity_by_axis_within_one_100_nm_grain_W_per_m_K": {"a": 4.5, "b": 4.5, "c": 4.1}, "frequency_below_which_heat_is_carried_in_100_nm_grains_cm-1": {"50%": 116, "90%": 255}, "percent_of_heat_by_the_lowest_three_branches_in_100_nm_grains": 84, "lattice_thermal_diffusivity_mm2_per_s": 1.5, "isochoric_heat_capacity_MJ_per_m3_K": 3.87, "heat_carriers": {"median_free_path_nm": 19, "median_speed_km_per_s": 4.4, "median_lifetime_ps": 3.8, "percent_of_heat_capacity_that_carries_half_the_heat": 0.63}, "frequency_below_which_heat_is_carried_cm-1": {"50%": 97, "90%": 203}, "percent_of_heat_by_frequency_cm-1": {"0 to 50": 8, "50 to 100": 43, "100 to 150": 28, "150 to 200": 11, "200 to 250": 3, "250 to 300": 2, "300 to 350": 2, "over 350": 4}, "percent_of_heat_by_branch": {"1": 24, "2": 32, "3": 31, "4": 2, "5": 1, "6": 1, "7 to 30": 8}, "modes_that_carry_the_most_heat": [{"branch": 3, "at": "q = (1/11, 0, 0)", "equivalent_wavevectors": 6, "frequency_cm-1": 60, "speed_km_per_s": 8.4, "lifetime_ps": 15, "percent_of_heat": 8.2}, {"branch": 3, "at": "q = (0, 0, 1/3)", "equivalent_wavevectors": 2, "frequency_cm-1": 68, "speed_km_per_s": 8.0, "lifetime_ps": 16, "percent_of_heat": 3.5}, {"branch": 2, "at": "q = (1/11, 0, 1/3)", "equivalent_wavevectors": 6, "frequency_cm-1": 52, "speed_km_per_s": 4.7, "lifetime_ps": 20, "percent_of_heat": 3.5}, {"branch": 1, "at": "q = (1/11, 0, 0)", "equivalent_wavevectors": 6, "frequency_cm-1": 31, "speed_km_per_s": 4.7, "lifetime_ps": 19, "percent_of_heat": 3.2}, {"branch": 1, "at": "q = (0, 1/11, 1/3)", "equivalent_wavevectors": 6, "frequency_cm-1": 50, "speed_km_per_s": 4.6, "lifetime_ps": 18, "percent_of_heat": 3.0}, {"branch": 2, "at": "q = (1/11, 0, 0)", "equivalent_wavevectors": 6, "frequency_cm-1": 34, "speed_km_per_s": 4.8, "lifetime_ps": 15, "percent_of_heat": 2.6}, {"branch": 3, "at": "q = (1/11, 0, 1/3)", "equivalent_wavevectors": 6, "frequency_cm-1": 90, "speed_km_per_s": 7.9, "lifetime_ps": 4.9, "percent_of_heat": 2.4}, {"branch": 2, "at": "q = (0, 1/11, 1/3)", "equivalent_wavevectors": 6, "frequency_cm-1": 53, "speed_km_per_s": 4.8, "lifetime_ps": 12, "percent_of_heat": 2.1}], "heat_capacity_weighted_anharmonic_linewidth_percent_of_frequency": 3.0, "cubic_forces_at_classical_thermal_displacements_percent_of_harmonic": 19, "four_phonon_percent_of_heat_carrying_phonons_scattering": 7, "tunnelling_percent_of_conductivity": 12}, "structure": {"cell": {"a": 5.029, "c": 13.403}, "sites": [["Mg", "3a", 0, 0, 0], ["Mg", "3a", 0, 0, 0.493], ["Fe", "3a", 0, 0, 0.2126], ["As", "3a", 0, 0, 0.7026], ["O", "9b", 0.0042, 0.3775, 0.4366], ["O", "9b", 0.0551, 0.6867, 0.2775]], "relaxed_in": "r²SCAN+U (U = 2.5 eV on Fe)", "starting_structure": "a calculated one from the Alexandria database"}, "ground_state": {"method": "r²SCAN+U", "program": "dft", "energy_above_hull_meV_per_atom": 80, "magnetic_order": "antiferromagnetic"}, "notes_on_the_results": {"notes": ["The forces are those of the antiferromagnetic state that was calculated, at 0 K. Its spins then have less symmetry than the crystal, so the fit averages the force constants over their domains, and misses the harmonic forces by 0.6%. Heat that the spins carry is left out, and so is their scattering of phonons. That scattering would lower the lattice's part, above all where the spins are disordered. In our test at 300 K, MnF₂, MnO and MnTe, and NiO and Fe₂O₃ with a U, came out at 0.7 to 1.4 times their measured conductivities, but Cr₂O₃ at 3.4 times.", "The conductivity would be 6% higher without four-phonon scattering, and unchanged in the relaxation-time approximation.", "Our own correction for the longest sound waves, which phono3py's mesh samples poorly, gives 12% of the conductivity.", "The grains' walls are taken to scatter every phonon. The conductivity in grains includes 0.67 W/(m K) of tunnelling, which was calculated again with the walls' scattering added to the modes' widths. The values by axis within one grain include tunnelling.", "Tunnelling isn't calculated again for the mean values without four-phonon scattering and with one isotope of each element, but is held at 0.67 W/(m K).", "By the fitted force constants, the lowest optical mode at Γ is 216 cm⁻¹, moving the atoms mostly along c, with 56% of its kinetic energy on Fe, 21% on Mg (11% on Mg2) and 16% on O; and the lowest mode of the waves that double the cell, at q = (0, 0, 3/2), is 139 cm⁻¹, moving the atoms mostly perpendicular to c, with 35% of its kinetic energy on As, 31% on O (16% on O2 and 15% on O1), 18% on Fe and 15% on Mg (15% on Mg1). A mode can be low because its atoms are heavy, so these shares needn't show which atom is held most loosely.", "A separate calculation of its harmonic spectrum, by frozen waves, found no imaginary mode at its own wavevectors."]}, "run_times": {"this_property": ["Drawing of randomly displaced supercells: 3 s on 4 vCPUs (AMD EPYC).", "r²SCAN+U single point, 74 runs (spin-polarised): from 10 s (60 atoms, 2×2×2 k-mesh) to 46 s (100 atoms, 2×2×2 k-mesh) on 16 vCPUs (AMD EPYC), summing to 28 min.", "PBEsol+U single point (20 atoms, 60 k-points, spin-polarised): 32 s on 4 vCPUs (AMD EPYC).", "PBEsol+U single point (20 atoms, 200 k-points, spin-polarised): 20 s on 16 vCPUs (AMD EPYC).", "PBEsol+U relaxation (20 atoms, 60 k-points, spin-polarised, 6 steps): 18 s on 16 vCPUs (AMD EPYC).", "PBEsol+U single point with band energies, 2 runs (20 atoms, 200 k-points, spin-polarised): 32 s (bands at 37 k-points) and 40 s (bands at 133 k-points) on 16 vCPUs (AMD EPYC).", "PBEsol+U DFPT permittivity and Born charges with their ground state (20 atoms, 72 k-points, further k-points of its own for the field's response, spin-polarised): 62 s on 16 vCPUs (AMD EPYC).", "phono3py and FourPhonon, phonon Boltzmann transport with three-phonon scattering and randomly sampled four-phonon processes, after a fit of force constants to given forces (10 atoms, 1,089 three-phonon q-points): 6.0 min on 16 vCPUs (AMD EPYC).", "Together these used 9.9 vCPU-hours."]}}